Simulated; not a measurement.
{"formula": "BaScSb", "space_group": "I4/mmm", "property": "plasma frequency and Fermi velocity", "method": {"name": "r²SCAN+rVV10", "program": "The DFT code and BoltzTraP2 26.3.1", "known_error": "In our tests on 28 metals, its plasma frequencies missed the measured ones by 13% in the median and were mostly too high, most of all in the magnets Fe and FeSn, at 1.7 and 2.6 times the measured."}, "notes": ["BoltzTraP2 interpolated the bands from 264 irreducible k-points. The sums over the Fermi surface are at 300 K, without spin–orbit coupling. The plasma frequency is Drude's, unscreened. All electrons are taken to have one mean free path λ, which isn't calculated. Correlations that make electrons heavier are left out.", "These are the figures of the magnetic order that is given, and can change much with that order.", "The remaining notes are on the crystal's structure and ground state.", "r²SCAN+rVV10 can give a metal moments that are too large, or that the real one lacks, and can choose the wrong order."], "structure": {"cell": {"a": 4.721, "c": 17.571}, "sites": [["Ba", "4e", 0, 0, 0.1748], ["Sc", "4c", 0, 0.5, 0], ["Sb", "4e", 0, 0, 0.387]], "relaxed_in": "r²SCAN+rVV10", "starting_structure": "a calculated one from the Alexandria database"}, "values": {"plasma_frequency_eV": 1.77, "rms_fermi_velocity_1e5_m_per_s": 2.48, "resistivity_times_mean_free_path_1e-16_ohm_m2": 42.7, "lowest_plasma_frequency_eV": 0.75, "highest_plasma_frequency_eV": 2.1, "resistivity_times_mean_free_path_along_best_axis_1e-16_ohm_m2": 31.0, "resistivity_times_mean_free_path_along_worst_axis_1e-16_ohm_m2": 177, "spin_polarisation_of_current_percent": 54}, "ground_state": {"method": "r²SCAN+rVV10", "program": "dft", "energy_above_hull_meV_per_atom": 52, "magnetic_order": "ferromagnetic"}, "notes_on_the_results": {"notes": ["The plasma frequency is 2.10 eV in the ab plane and 0.75 along c, with a root mean square of 1.77.", "The resistivity times λ is 31.0 × 10⁻¹⁶ Ω m² in the ab plane and 177 along c, with a harmonic mean of 42.7.", "The mean plasma frequency is 1.55 eV for the majority spin and 0.85 eV for the minority spin, which add in squares. In these sums the two spins have 0.55 and 0.08 states per eV and atom, with root-mean-square velocities of 2.33 and 3.33 × 10⁵ m/s. With one relaxation time, the current's spin polarisation is 54%, in favour of the majority spin."]}, "run_times": {"this_property": ["r²SCAN+rVV10 single point with band energies, 5 runs (6 atoms, 512 k-points, spin-polarised): from 11 s (bands at 46 k-points) to 27 s (bands at 320 k-points) on 16 vCPUs (Intel Xeon), summing to 1.8 min.", "BoltzTraP2, band interpolation and Boltzmann transport, 3 runs (6 atoms, 8 bands): from 3 s (46 irreducible k-points) to 3 s (264 irreducible k-points) on 4 vCPUs, summing to 9 s.", "Together these used 30 vCPU-minutes."]}}